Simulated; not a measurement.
{"formula": "NiPt", "space_group": "Cmm2", "property": "band gap", "method": {"name": "HSE06, without phonons or spin–orbit coupling", "program": "dft", "known_error": "In our tests HSE06 closed several narrow gaps, of up to 0.3 eV, and an optical one of 0.75 eV. A zero can also be false where the real crystal has a lower symmetry."}, "notes": ["The remaining notes are on the crystal's structure and ground state.", "r²SCAN can give a metal moments that are too large, or that the real one lacks, and can choose the wrong order."], "caution": "The crystal's structure or ground state is in some doubt; see the notes after the results.", "structure": {"cell": {"a": 5.336, "b": 7.471, "c": 7.992}, "sites": [["Ni", "2a", 0, 0, 0], ["Ni", "2a", 0, 0, 0.3042], ["Ni", "2a", 0, 0, 0.647], ["Ni", "2b", 0, 0.5, 0.3177], ["Ni", "4c", 0.25, 0.25, 0.153], ["Pt", "2b", 0, 0.5, 0.0078], ["Pt", "2b", 0, 0.5, 0.6474], ["Pt", "4c", 0.25, 0.25, 0.4675], ["Pt", "4c", 0.25, 0.25, 0.8276]], "relaxed_in": "r²SCAN", "starting_structure": "a calculated one from the Alexandria database"}, "values": {"band_gap_eV": 0.0}, "measured": ["Measured on Pt0.5Ni0.5 (alloy, disordered fcc, Fm-3m): band gap 0 eV (a metal, no gap)."], "ground_state": {"method": "r²SCAN", "program": "dft", "energy_above_hull_meV_per_atom": 56, "band_gap_eV": 0.0, "band_gap_with_spin_orbit_eV": 0.0, "magnetic_order": "ferromagnetic"}, "notes_on_the_results": {"notes": ["Neither spin has a gap at the Fermi level in HSE06.", "The remaining notes are on the crystal's structure and ground state.", "The crystal lies 56 meV per atom above another structure of this formula, one from the Materials Project in space group P4/mmm."]}, "run_times": {"this_property": ["HSE06 single point with band energies (12 atoms, 108 k-points, bands at 14 k-points, spin-polarised): 2.5 min on 16 vCPUs (AMD EPYC).", "HSE06 single point (12 atoms, 108 k-points, spin-polarised): 75 s on 16 vCPUs (AMD EPYC).", "Together these used 61 vCPU-minutes."]}}